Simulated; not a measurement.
{"formula": "AlN", "space_group": "P6_3mc", "property": "the electronic permittivity and Born charges in a chosen functional, on the same structure", "method": {"name": "the electrons' response, starting from the crystal as relaxed in r²SCAN", "program": "our DFT code", "settings": {"functional": "hse06"}, "run_in": "HSE06", "as_run": ["Our DFT code calculated the response to a field by perturbation theory in HSE06, on the structure from r²SCAN."], "by_quantity": ["birefringence: HSE06, on the structure from r²SCAN, of the electrons alone, at long wavelengths; in size", "electronic permittivity: HSE06, on the structure from r²SCAN", "refractive index: HSE06, on the structure from r²SCAN, of the electrons alone, at long wavelengths"], "in_general": "Perturbation theory in the chosen functional, with no U, gives the electrons' response to a uniform field, with local fields and exchange and correlation. The structure and magnetic order stay the ground state's, so a difference between functionals is the electrons' alone. Against about 20 crystals' measurements, the mean permittivity in PBEsol was typically 10% high, in r²SCAN 4% high and in HSE06 2% off, more at narrow gaps. Our DFT code, or in a repeat VASP, gives the permittivity and the Born charges, and our own scripts impose the crystal's symmetry and the charges' sum rule, and take square roots for the indices."}, "notes": ["Our DFT code calculated the response to a field by perturbation theory in HSE06, on the structure from r²SCAN."], "values": {"electronic_permittivity_in_HSE06": 4.15, "refractive_index_in_HSE06": 2.037, "birefringence_in_HSE06": 0.044}, "structure": {"cell": {"a": 3.107, "c": 4.978}, "sites": [["Al", "2b", "1/3", "2/3", 0], ["N", "2b", "1/3", "2/3", 0.3816]], "relaxed_in": "r²SCAN", "starting_structure": "a measured one from the Crystallography Open Database"}, "notes_on_the_results": {"notes": ["Electronic permittivity ε∞, with the ions held: 4.09 in the plane of a and b and 4.27 along c, with a mean of 4.15. Well below the gap and above the vibrations, the mean gives a refractive index of 2.037, and the birefringence is 0.044, with the higher index for a field along c.", "Born charges in e, as means over directions: Al +2.59, N −2.59."]}, "run_times": {"this_calculation": ["Our DFT code, HSE06 single point (4 atoms, 75 k-points): 2 s on 16 vCPUs (Intel Xeon).", "Our DFT code, HSE06 DFPT permittivity and Born charges with their ground state (4 atoms, 75 k-points, 144-point k-mesh for the field's response in a reduced basis, 48-point k-mesh for the exact exchange in that response): 39 s on 16 vCPUs (Intel Xeon).", "Together these used 11 vCPU-minutes."]}}